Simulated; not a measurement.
{"formula": "CuZr4Te8", "space_group": "F-43m", "property": "relaxed structure and formation energy", "method": {"name": "r²SCAN+rVV10", "program": "dft"}, "notes": ["A learned potential took the relaxation's first steps, and DFT finished it. No distortion of lower symmetry was looked for, except any that an order of spins or orbitals brings, so the crystal may be unstable against one.", "The values with spin–orbit coupling rest on a further run, with no atom moved. All the others leave it out.", "The hull is built from a list of measured and predicted phases of these elements, in the same method. Most of those were relaxed by a learned potential and then loosely by DFT, which in a few left the potential's cell as it was.", "In our tests the cohesive energies of 22 transition metals missed by 0.4 eV per atom on average, and a compound carries its elements' errors in proportion.", "The states at the Fermi level are averaged over about 0.1 eV.", "A label such as Te1 counts that element's sites, in the structure's order.", "The formation energy is relative to fcc Cu, ω-Zr (lower in r²SCAN+rVV10 than its usual form) and trigonal Te.", "Our list of phases has no other structure of this formula, so none was compared."], "structure": {"cell": {"a": 11.574}, "sites": [["Cu", "4a", 0, 0, 0], ["Zr", "16e", 0.3794, 0.3794, 0.3794], ["Te", "16e", 0.1261, 0.1261, 0.1261], ["Te", "16e", 0.6289, 0.6289, 0.6289]], "relaxed_in": "r²SCAN+rVV10", "before_relaxation": {"source": "a calculated one, made by putting other elements into a structure from the Materials Project or the Crystallography Open Database and relaxing it with the learned potential PET-OMat", "space_group": "F-43m", "cell": {"a": 11.639}, "sites": [["Cu", "4a", 0, 0, 0], ["Zr", "16e", 0.3805, 0.3805, 0.3805], ["Te", "16e", 0.1268, 0.1268, 0.1268], ["Te", "16e", 0.6292, 0.6292, 0.6292]]}}, "values": {"formation_energy_eV_per_atom": -0.937, "energy_above_hull_meV_per_atom": 39, "cohesive_energy_eV_per_atom": 4.64, "band_gap_eV": 0.0, "states_at_fermi_level_per_eV_per_atom": 0.35, "unenhanced_sommerfeld_coefficient_mJ_per_K2_per_mol_of_atoms": 0.82, "density_g_per_cm3": 6.21, "volume_Å3_per_atom": 29.82, "magnetic_order": "none", "formation_energy_with_spin_orbit_eV_per_atom": -0.93, "band_gap_with_spin_orbit_eV": 0.0, "states_at_fermi_level_with_spin_orbit_per_eV_per_atom": 0.38, "dimensions_of_bonding": 3, "is_polar": false, "nearest_neighbours_Å": {"Cu–Te": 2.53, "Zr–Te": 2.89}, "neighbours": {"Cu": "4 Te at 2.53 Å [CuTe₄ tetrahedron]", "Zr": "6 Te (3 at 2.89 and 3 at 2.93 Å) [ZrTe₆ octahedron, angles 87 to 94°]", "Te1": "1 Cu at 2.53 Å and 3 Zr at 2.93 Å", "Te2": "3 Zr at 2.89 Å"}, "shortest_distances_of_other_pairs_Å": {"Zr–Zr": 3.95}, "lowest_mixture_of_other_formulas": [{"formula": "ZrTe2", "space_group": "P-3m1", "share_of_atoms": 0.923, "formation_energy_eV_per_atom": -1.057, "structure_is_from": "the Materials Project"}, {"formula": "Cu", "share_of_atoms": 0.077}], "energy_above_that_mixture_meV_per_atom": 39}, "notes_on_the_results": {"notes": ["Through its 4 Te, Cu shares corners with 12 Zr. Through its 6 Te, Zr shares edges with 6 Zr, and corners with 3 Cu.", "The relaxed crystal is itself among the listed phases, one built by analogy with a form of CuZr₄S₈.", "No lower state came from starting with parallel spins. The first, coarse run had moments, which died in the relaxation."], "on_the_method": {"known_error": "On compounds with a large volume per atom in our tests, it missed measured formation enthalpies by 0.06 eV per atom and volumes by 1.7% on average. Its competing phases and elements may have used any of our builds. Put on one zero, their energies agreed within 0.13 meV per atom in nine of ten, but about one magnetic run in fifty ended in another state."}}, "run_times": {"relaxation_and_ground_state": ["The learned potential PET-MAD, first guess at the structure, which DFT may not use (13 atoms): 17 s on 4 vCPUs (AMD EPYC).", "r²SCAN+rVV10 single point, 5 runs (13 atoms): from 15 s (5×5×5 k-mesh, light settings) to 38 s (5×5×5 k-mesh, spin-polarised, light settings) on 4 vCPUs (Intel Xeon), summing to 2.2 min.", "r²SCAN+rVV10 relaxation, 2 runs (13 atoms, 5×5×5 k-mesh, spin-polarised, 5 steps): 19 to 26 s each on 16 vCPUs.", "r²SCAN+rVV10 single point with band energies (13 atoms, 5×5×5 k-mesh, bands at 29 k-points): 11 s on 16 vCPUs (AMD EPYC).", "r²SCAN+rVV10 single point with density of states (13 atoms, 4×4×4 k-mesh, 8×8×8 k-mesh for the density of states): 8 s on 16 vCPUs (AMD EPYC).", "r²SCAN+rVV10+SOC single point with density of states (13 atoms, 4×4×4 k-mesh, 8×8×8 k-mesh for the density of states): 30 s on 16 vCPUs (AMD EPYC).", "Together these used 35 vCPU-minutes."]}}